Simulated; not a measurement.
{"formula": "CaAuBi", "space_group": "P6_3mc", "property": "relaxed structure and formation energy", "method": {"name": "r²SCAN+rVV10", "program": "our DFT code", "known_error": "On compounds with a large volume per atom in our tests, it missed measured formation enthalpies by 0.06 eV per atom and volumes by 1.7% on average. Its competing phases and elements may have used one too. Put on one zero, their energies agreed within 0.13 meV per atom in nine of ten, but about one magnetic run in fifty ended in another state."}, "notes": ["A learned potential took the relaxation's first steps, and DFT finished it. No distortion of lower symmetry was looked for, except any that an order of spins or orbitals brings, so the crystal may be unstable against one.", "The hull is built from a list of measured and predicted phases of these elements, in the same method. Most of those were relaxed by a learned potential and then loosely by DFT, which in a few left the potential's cell as it was.", "In our tests the cohesive energies of 22 transition metals missed by 0.4 eV per atom on average, and a compound carries its elements' errors in proportion.", "Without spin–orbit coupling, which lowers free atoms of Tl, Pb, Bi and Po, the cohesive energy is too high.", "The states at the Fermi level are averaged over about 0.1 eV.", "The formation energy is relative to fcc Ca, fcc Au and rhombohedral Bi.", "A real form can lie above another if it is made at high pressure or temperature. DFT can also misrank two forms, as r²SCAN puts rutile above anatase, and hcp Co above bcc."], "values": {"formation_energy_eV_per_atom": -0.756, "energy_above_hull_meV_per_atom": 38, "cohesive_energy_eV_per_atom": 3.61, "band_gap_eV": 0.0, "states_at_fermi_level_per_eV_per_atom": 0.05, "unenhanced_sommerfeld_coefficient_mJ_per_K2_per_mol_of_atoms": 0.11, "density_g_per_cm3": 9.62, "volume_Å3_per_atom": 25.67, "magnetic_order": "none", "formation_energy_with_spin_orbit_eV_per_atom": -0.737, "band_gap_with_spin_orbit_eV": 0.0, "states_at_fermi_level_with_spin_orbit_per_eV_per_atom": 0.05, "dimensions_of_bonding": 3, "is_polar": true, "nearest_neighbours_Å": {"Au–Bi": 2.88, "Ca–Au": 3.08}, "neighbours": {"Ca": "6 Au (3 at 3.08 and 3 at 3.74 Å), 6 Bi (3 at 3.25 and 3 at 3.51 Å) and 2 Ca at 3.89 Å", "Au": "4 Bi (3 at 2.88 and 1 at 3.09 Å) and 6 Ca (3 at 3.08 and 3 at 3.74 Å)", "Bi": "4 Au (3 at 2.88 and 1 at 3.09 Å) and 6 Ca (3 at 3.25 and 3 at 3.51 Å)"}, "lowest_mixture_of_other_formulas": [{"formula": "Ca2Au2Bi", "space_group": "Cmmm", "share_of_atoms": 0.833, "formation_energy_eV_per_atom": -0.84, "structure_is_from": "OQMD"}, {"formula": "Bi", "share_of_atoms": 0.167}], "energy_above_that_mixture_meV_per_atom": -56}, "measured": ["Measured on CaBiAu (F-43m): volume 26.80 Å³/atom (diffraction)."], "structure": {"cell": {"a": 4.783, "c": 7.773}, "sites": [["Ca", "2a", 0, 0, 0], ["Au", "2b", "1/3", "2/3", 0.1755], ["Bi", "2b", "1/3", "2/3", 0.7786]], "relaxed_in": "r²SCAN+rVV10", "before_relaxation": {"source": "a calculated one from the Materials Project", "space_group": "P6_3mc", "cell": {"a": 4.763, "c": 7.797}, "sites": [["Ca", "2a", 0, 0, 0], ["Au", "2b", "1/3", "2/3", 0.1757], ["Bi", "2b", "1/3", "2/3", 0.7775]]}}, "notes_on_the_results": {"notes": ["The values with spin–orbit coupling rest on a further run, with no atom moved. All the others leave it out. In our tests on six compounds, our DFT code and VASP differed by 0.01 eV per atom on average in the coupling's effect on the formation energy. The coupling's change in the states at the Fermi level is only rough, above all near a band's edge, since its tetrahedra aren't corrected for the bands' curvature.", "The crystal lies 38 meV per atom above another structure of this formula, a measured one (COD 1510599) in space group F-43m. That structure has a formation energy of −0.794 eV per atom and 27.0 Å³ per atom, and is listed with 3 atoms in its primitive cell. On its own mesh of k-points, that structure's gap is zero in r²SCAN+rVV10.", "The relaxed crystal is itself among the listed phases, one from the Materials Project, and the Materials Project or the COD lists a sample in its space group.", "No lower state came from starting with parallel spins.", "It has no gap, as the valence and conduction bands overlap, by at least 0.63 eV.", "With spin–orbit coupling it has no gap, as the valence and conduction bands overlap by at least 0.25 eV. Without it there is none, as they overlap by at least 0.63 eV. The two overlaps come from different k-points, so a change in them needn't all be the coupling's."]}, "run_times": {"relaxation_and_ground_state": ["Our DFT code, r²SCAN+rVV10 single point, 5 runs (6 atoms): from 6 s (320 k-points, light settings) to 20 s (847 k-points) on 4 vCPUs (AMD EPYC), summing to 58 s.", "Our DFT code, r²SCAN+rVV10 relaxation (6 atoms, 320 k-points, 5 steps): 17 s on 4 vCPUs (AMD EPYC).", "Our DFT code, r²SCAN+rVV10 single point with band energies, 3 runs (6 atoms, 320 k-points): from 8 s (bands at 12 k-points) to 20 s (bands at 138 k-points) on 4 vCPUs (AMD EPYC), summing to 39 s.", "Our DFT code, r²SCAN+rVV10 single point with band energies (6 atoms, 320 k-points, bands at 357 k-points): 10 s on 16 vCPUs (AMD EPYC).", "Our DFT code, r²SCAN+rVV10 single point with density of states (6 atoms, 144 k-points, 1,152-point k-mesh for the density of states): 11 s on 4 vCPUs (AMD EPYC).", "Our DFT code, r²SCAN+rVV10+SOC single point with density of states (6 atoms, 144 k-points, 1,152-point k-mesh for the density of states): 14 s on 16 vCPUs (AMD EPYC).", "Our DFT code, r²SCAN+rVV10+SOC single point with band energies (6 atoms, 144 k-points, bands at 10 k-points): 7 s on 16 vCPUs (AMD EPYC).", "Together these used 17 vCPU-minutes."]}}